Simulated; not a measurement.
{"formula": "Mg2CuAuAs2", "space_group": "Pm", "property": "plasma frequency and Fermi velocity", "method": {"name": "r²SCAN", "program": "The DFT code and BoltzTraP2 26.3.1", "known_error": "In our tests on 28 metals, its plasma frequencies missed the measured ones by 13% in the median and were mostly too high, most of all in the magnets Fe and FeSn, at 1.7 and 2.6 times the measured."}, "notes": ["BoltzTraP2 interpolated the bands from 2599 irreducible k-points. The sums over the Fermi surface are at 300 K, without spin–orbit coupling. The plasma frequency is Drude's, unscreened. All electrons are taken to have one mean free path λ, which isn't calculated. Correlations that make electrons heavier are left out."], "caution": "Some of these results are doubtful; see the notes after them.", "structure": {"cell": {"a": 7.443, "b": 4.268, "c": 14.188, "beta": 99.59}, "sites": [["Mg", "1a", 0, 0, 0], ["Mg", "1a", 0.241, 0, 0.7511], ["Mg", "1a", 0.4848, 0, 0.5008], ["Mg", "1a", 0.7431, 0, 0.2444], ["Mg", "1b", -0.0039, 0.5, 0.5029], ["Mg", "1b", 0.2399, 0.5, 0.242], ["Mg", "1b", 0.5007, 0.5, 0.0021], ["Mg", "1b", 0.757, 0.5, 0.7561], ["Cu", "1a", 0.1776, 0, 0.5656], ["Cu", "1a", 0.6882, 0, 0.0588], ["Cu", "1a", 0.9371, 0, 0.8163], ["Cu", "1b", 0.1832, 0.5, 0.0563], ["Au", "1a", 0.4281, 0, 0.309], ["Au", "1b", 0.4343, 0.5, 0.8134], ["Au", "1b", 0.6806, 0.5, 0.5667], ["Au", "1b", 0.9329, 0.5, 0.3117], ["As", "1a", 0.1218, 0, 0.3861], ["As", "1a", 0.3683, 0, 0.113], ["As", "1a", 0.6413, 0, 0.8805], ["As", "1a", 0.8877, 0, 0.6359], ["As", "1b", 0.1089, 0.5, 0.8782], ["As", "1b", 0.3501, 0.5, 0.6211], ["As", "1b", 0.6188, 0.5, 0.3754], ["As", "1b", 0.8705, 0.5, 0.1164]], "relaxed_in": "r²SCAN", "starting_structure": "a calculated one from the Open Quantum Materials Database"}, "values": {"plasma_frequency_eV": 0.67, "rms_fermi_velocity_1e5_m_per_s": 3.61, "resistivity_times_mean_free_path_1e-16_ohm_m2": 422, "lowest_plasma_frequency_eV": 0.58, "highest_plasma_frequency_eV": 0.79, "resistivity_times_mean_free_path_along_best_axis_1e-16_ohm_m2": 340, "resistivity_times_mean_free_path_along_worst_axis_1e-16_ohm_m2": 515}, "ground_state": {"method": "r²SCAN", "program": "dft", "energy_above_hull_meV_per_atom": 61, "magnetic_order": "none"}, "notes_on_the_results": {"notes": ["The plasma frequency is 0.79 eV along b, 0.63 at 6° from the normal to the bc plane and 0.58 at 6° from c, with a root mean square of 0.67. On their own k-mesh, these sums have 0.025 states per eV and atom at the Fermi level.", "The resistivity times λ is 340 × 10⁻¹⁶ Ω m² along b, 449 at 2° from the normal to the bc plane and 515 at 2° from c, with a harmonic mean of 422.", "In this method it has few carriers, whose number rests on a slight overlap of the bands, so these figures are only rough.", "The remaining notes are on the crystal's structure and ground state.", "The ground state's bands, in r²SCAN, touch or overlap only slightly, and that functional can close a real gap."]}, "run_times": {"this_property": ["r²SCAN single point with band energies, 13 runs (24 atoms, 120 k-points): from 46 s (bands at 56 k-points) to 4.8 min (bands at 650 k-points) on 16 vCPUs (AMD EPYC), summing to 42 min.", "BoltzTraP2, band interpolation and Boltzmann transport, 5 runs (24 atoms): from 2 s (8 bands, 56 irreducible k-points) to 37 s (9 bands, 2,599 irreducible k-points) on 4 vCPUs (AMD EPYC), summing to 51 s.", "Together these used 11 vCPU-hours."]}}